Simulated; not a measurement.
{"formula": "CsCdAuTe2", "space_group": "Cmme", "property": "Mössbauer parameters", "of": {"nucleus": "197Au"}, "method": {"name": "r²SCAN+rVV10", "program": "dft", "known_error": "Those of linear gold(I) were 11 to 38% too small, and those of square-planar gold(III) up to 1.9 mm/s off, most of all where the measured one is near zero."}, "notes": ["Spin–orbit coupling is left out, which can move the gradients at and beside Au and Te. In our tests it moved some heavy elements' by next to nothing, and Bi's in Bi₂Se₃ by over half.", "The remaining notes are on the crystal's structure and ground state.", "The gap in r²SCAN+rVV10 is typically 20 to 30% too narrow, by our tests.", "With spin–orbit coupling a gap in r²SCAN+rVV10 is usually too narrow, so it needn't be nearer the real one than the gap without."], "structure": {"cell": {"a": 6.881, "b": 14.983, "c": 6.923}, "sites": [["Cs", "4g", 0, 0.25, 0.2723], ["Cd", "4a", 0.25, 0, 0], ["Au", "4d", 0, 0, 0.5], ["Te", "8m", 0, 0.1146, 0.7789]], "relaxed_in": "r²SCAN+rVV10", "starting_structure": "a calculated one from the Alexandria database"}, "values": {"sites": {"Au": {"isomer_shift_mm_per_s": null, "quadrupole_splitting_mm_per_s": -4.96, "Vzz_1e21_V_per_m2": -45.9, "asymmetry": 0.35, "Vzz_axis": "towards a neighbouring Te"}}}, "ground_state": {"method": "r²SCAN+rVV10", "program": "dft", "energy_above_hull_meV_per_atom": 6, "magnetic_order": "none"}, "notes_on_the_results": {"notes": ["The parameters are for atoms at rest. Velocities are for the γ ray of 77.3 keV. The splitting has the sign of eQVzz, for the ground level's tabulated quadrupole moment Q of +547 mb (Stone, IAEA, INDC(NDS)-0833, 2021).", "At Au the isomer shift comes out as +2.31 mm/s.", "By Löwdin's projections in the DFT code, Au's d orbitals hold 9.78 electrons, and dxy + dx²−y² − (dxz + dyz)/2 − dz² is +0.16, with z along the axis of Vzz. These counts move charge from anions to cations, so they compare only between sites with like neighbours, and to about 0.03 electron. A positive imbalance makes Vzz more positive, but uneven p orbitals, which aren't counted, often outweigh it.", "The isomer shift is against a source in Pt, from the density at the nucleus by a straight line that is fitted to the measured shifts of 12 sites. It misses those by nearly a fifth of their range, so the shift isn't given as a value."]}, "run_times": {"this_property": ["r²SCAN+rVV10 single point with electric field gradients (10 atoms, 120 k-points): 40 s on 4 vCPUs (Intel Xeon).", "r²SCAN+rVV10 single point (10 atoms, 120 k-points): 73 s on 4 vCPUs (Intel Xeon).", "Together these used 7.5 vCPU-minutes."]}}